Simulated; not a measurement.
{"material": "amorphous Ti₀.₉Y₀.₁O₁.₉₅ on GaN", "family": "amorphous insulators on GaN and silicon carbide", "design": {"channel": "GaN", "host": "Ti", "guest": "Y", "share": 0.1, "nitrogen": 0}, "what": "one cell of amorphous Ti₀.₉Y₀.₁O₁.₉₅", "formula": "Ti32Y4O70", "method": "Quenched from the melt with the learned potential PET-MAD, which also gave the vibrations, and relaxed with its cell in r²SCAN (our DFT code). The gap with vibrations is from one snapshot, so its difference from the gap at rest is noisy. A gap is at Γ. It passes over one filled level for every 20 anions, and up to as many empty ones that are spread over fewer than ten atoms. The number of empty levels that are passed over is 2 in r²SCAN, 2 in HSE06, and in dielectric-dependent PBE0 2 at rest and 1 in the snapshot. So those four gaps may not all end on the same level. With 1 empty level passed over in each, and the same filled ones, the gaps would be 3.31, 4.54, 4.99 and 4.95 eV. Our DFT code is version 0.2.0, and VASP is version 6.6.1, in our patched build r10. PET-MAD gives forces in two ways, as the gradient of its energy and by a quicker direct prediction, which needn't agree with it. This cell was quenched with the gradient, and the glasses in the method's own check against measurements with the direct forces. The optical permittivity is from r²SCAN in VASP.", "check_against_measurements": {"summary": "Barriers for holes were compared with 18 photoemission values from three groups, mostly of simple oxides on GaN. A change of insulator within one group's values was 0.63 eV off, against 1.03 eV for predicting no change, but among the metal oxides alone it was hardly better than predicting no change. Barriers for electrons failed the same check (1.6 eV off, no better than no change), and oxynitrides, the interface's own dipole and the other properties are unchecked.", "properties": {"barrier for holes": {"bar": "missed, with an error in a change of 0.63 eV, where 0.5 was allowed and predicting no change gives 1.03", "least_change_taken_as_resolved": "0.65 eV"}}, "failed": {"barrier for electrons": "an error in a change of 1.63 eV, against a bar of 0.50 and 1.60 for predicting no change"}}, "known_limit": "Against 12 measured cases on GaN and SiC, ten of this method's conduction edges were within about 0.8 eV, as often high as low. MgO's was about 3 eV too low, and that of an oxide of Al and Ti 1.5 eV too high. So a change in the barrier for electrons between insulators was no better than predicting none.", "caveats": ["By our own rule, a cell is partly crystallised if its cations' strongest Bragg peak is over half a perfect crystal's. Glassy ones have 0.15 to 0.4 of it, and some lie between.", "The hybrid's gaps of these glasses can miss those of real films by about 2 eV either way. Silica's is 9.9 eV against a measured 8.9 (Afanas'ev and Stesmans, 2000), and MgO's barriers on GaN are 2.3 eV for holes and 0.1 for electrons, against a measured 1.2 and 2.8 (Supardan and colleagues, 2019)."], "quench_ps": 13.8, "partly_crystallised": false, "density_g_cm3": 3.63, "optical_permittivity_zz": 4.588, "gap_ev": {"r2scan": 3.434, "hse06": 4.661, "dielectric_dependent_pbe0": 5.117, "dielectric_dependent_pbe0_with_vibrations": 4.954}, "cations": {"Ti": {"anions_around": 5.281, "median_bond_angstrom": 1.905}, "Y": {"anions_around": 7.75, "median_bond_angstrom": 2.332}}, "largest_force_left_ev_angstrom": 0.031, "structure_from_learned_potential": {"lattice_angstrom": [[11.18, 0.0, 0.0], [0.0, 11.18, 0.0], [0.0, 0.0, 11.18]], "sites_fractional": [["Ti", 0.6359, 0.0264, 0.4449], ["Ti", 0.4589, 0.6636, 0.2723], ["Ti", 0.9126, 0.5243, 0.0614], ["O", 0.1296, 0.3245, 0.2555], ["O", 0.7566, 0.246, 0.7733], ["Y", 0.8908, 0.4049, 0.7418], ["O", 0.7734, 0.5936, 0.1079], ["Ti", 0.146, 0.3372, 0.4143], ["O", 0.4593, 0.4448, 0.648], ["O", 0.555, 0.7969, 0.0081], ["O", 0.1093, 0.4482, 0.6866], ["O", 0.3357, 0.1839, 0.2556], ["O", 0.7426, 0.7233, 0.8414], ["Y", 0.7685, 0.7668, 0.2785], ["O", 0.0913, 0.0704, 0.9208], ["O", 0.3611, 0.737, 0.1674], ["O", 0.0003, 0.9727, 0.4587], ["O", 0.5491, 0.0247, 0.1311], ["O", 0.7098, 0.1465, 0.5322], ["Ti", 0.1051, 0.0892, 0.5782], ["O", 0.0332, 0.7041, 0.7153], ["Ti", 0.0115, 0.8448, 0.5702], ["O", 0.5113, 0.6776, 0.7096], ["O", 0.0222, 0.5213, 0.1999], ["O", 0.9527, 0.8569, 0.8832], ["Y", 0.4863, 0.4296, 0.0433], ["Ti", 0.5511, 0.5304, 0.7801], ["Ti", 0.985, 0.0243, 0.3006], ["O", 0.1404, 0.5623, 0.8957], ["Ti", 0.8394, 0.4999, 0.441], ["Ti", 0.4816, 0.8767, 0.1245], ["O", 0.1556, 0.2605, 0.0215], ["O", 0.7354, 0.9248, 0.3803], ["O", 0.9905, 0.69, 0.0321], ["O", 0.3003, 0.3584, 0.4658], ["O", 0.4077, 0.239, 0.0473], ["Ti", 0.4121, 0.0106, 0.6391], ["O", 0.7838, 0.8149, 0.0767], ["O", 0.471, 0.1574, 0.7016], ["Ti", 0.9502, 0.2945, 0.2465], ["Ti", 0.1695, 0.2104, 0.8418], ["O", 0.3321, 0.9328, 0.0525], ["O", 0.8967, 0.506, 0.9065], ["O", 0.1788, 0.1845, 0.6818], ["Ti", 0.3633, 0.7161, 0.7542], ["Ti", 0.5007, 0.165, 0.1956], ["O", 0.1454, 0.7405, 0.2513], ["Ti", 0.2602, 0.2955, 0.1355], ["O", 0.5877, 0.3093, 0.1835], ["O", 0.14, 0.1681, 0.4281], ["Ti", 0.2179, 0.9597, 0.9341], ["O", 0.5423, 0.1192, 0.3464], ["O", 0.9723, 0.3506, 0.4185], ["O", 0.007, 0.2718, 0.8538], ["O", 0.7869, 0.3642, 0.549], ["Ti", 0.0869, 0.5856, 0.5942], ["Ti", 0.0762, 0.7095, 0.8718], ["O", 0.5682, 0.7833, 0.255], ["O", 0.3047, 0.0944, 0.8695], ["O", 0.3781, 0.8842, 0.7305], ["O", 0.9241, 0.5433, 0.581], ["O", 0.1308, 0.515, 0.4371], ["O", 0.5314, 0.9563, 0.5488], ["Ti", 0.2275, 0.8607, 0.1873], ["O", 0.7958, 0.3874, 0.2994], ["Ti", 0.7318, 0.1199, 0.8681], ["Ti", 0.6353, 0.426, 0.3016], ["O", 0.8763, 0.1577, 0.3403], ["O", 0.2586, 0.6205, 0.6662], ["O", 0.4067, 0.607, 0.4157], ["O", 0.596, 0.5617, 0.9439], ["O", 0.5483, 0.3754, 0.4331], ["Ti", 0.6845, 0.6939, 0.9878], ["O", 0.9598, 0.1745, 0.602], ["Ti", 0.2839, 0.058, 0.3559], ["Ti", 0.0648, 0.6185, 0.3205], ["O", 0.6952, 0.5614, 0.402], ["Ti", 0.8551, 0.2228, 0.4944], ["O", 0.8464, 0.1119, 0.9843], ["Ti", 0.4454, 0.2069, 0.8702], ["O", 0.519, 0.3543, 0.8537], ["O", 0.6876, 0.4771, 0.7242], ["O", 0.9045, 0.6409, 0.3593], ["Ti", 0.9432, 0.8434, 0.0517], ["O", 0.5773, 0.1274, 0.9179], ["O", 0.8554, 0.8314, 0.6167], ["Ti", 0.8243, 0.8456, 0.7736], ["O", 0.5433, 0.5371, 0.2093], ["O", 0.3744, 0.5762, 0.8572], ["O", 0.1524, 0.9904, 0.2784], ["O", 0.115, 0.8962, 0.0648], ["O", 0.9294, 0.8975, 0.2226], ["O", 0.0034, 0.1483, 0.1726], ["O", 0.213, 0.8005, 0.8665], ["Ti", 0.9838, 0.198, 0.0038], ["O", 0.2933, 0.0312, 0.5213], ["O", 0.7415, 0.9803, 0.7857], ["Ti", 0.2413, 0.4883, 0.7938], ["O", 0.2852, 0.3347, 0.8393], ["O", 0.3613, 0.9346, 0.2858], ["O", 0.0856, 0.7266, 0.4884], ["Y", 0.6132, 0.3018, 0.6417], ["O", 0.0982, 0.9463, 0.6623], ["O", 0.9175, 0.3413, 0.0894], ["Ti", 0.4183, 0.4618, 0.4936], ["O", 0.3147, 0.441, 0.1303]]}, "structure_after_r2scan": {"lattice_angstrom": [[11.332, 0.293, -0.137], [0.293, 10.938, 0.201], [-0.137, 0.201, 11.111]], "sites_fractional": [["Ti", 0.6373, 0.0164, 0.4677], ["Ti", 0.4616, 0.6619, 0.2766], ["Ti", 0.9128, 0.5477, 0.0515], ["O", 0.1372, 0.3244, 0.2561], ["O", 0.7681, 0.2474, 0.7888], ["Y", 0.8924, 0.4058, 0.7403], ["O", 0.7712, 0.6138, 0.1009], ["Ti", 0.151, 0.3338, 0.415], ["O", 0.4667, 0.4431, 0.6469], ["O", 0.5444, 0.8072, 0.0011], ["O", 0.105, 0.4443, 0.6926], ["O", 0.3363, 0.1774, 0.2589], ["O", 0.7278, 0.7313, 0.8264], ["Y", 0.766, 0.7826, 0.2566], ["O", 0.1258, 0.0451, 0.8767], ["O", 0.3606, 0.7282, 0.1657], ["O", 0.9891, 0.9853, 0.4626], ["O", 0.5436, 0.0203, 0.1404], ["O", 0.7212, 0.1408, 0.5347], ["Ti", 0.1079, 0.0884, 0.5811], ["O", 0.0289, 0.7046, 0.7112], ["Ti", 0.0068, 0.847, 0.571], ["O", 0.494, 0.6807, 0.7097], ["O", 0.0028, 0.5082, 0.2047], ["O", 0.946, 0.8633, 0.8652], ["Y", 0.4651, 0.4486, 0.0343], ["Ti", 0.5552, 0.5304, 0.7788], ["Ti", 0.9865, 0.0291, 0.2991], ["O", 0.1311, 0.5538, 0.9043], ["Ti", 0.831, 0.5059, 0.4336], ["Ti", 0.4717, 0.8766, 0.1251], ["O", 0.1609, 0.2281, 0.0221], ["O", 0.7246, 0.9172, 0.3869], ["O", 0.9818, 0.7032, 0.0281], ["O", 0.3027, 0.3501, 0.469], ["O", 0.4126, 0.244, 0.0537], ["Ti", 0.4218, 0.0171, 0.6589], ["O", 0.7787, 0.8406, 0.0538], ["O", 0.4879, 0.1636, 0.709], ["Ti", 0.9526, 0.3103, 0.2467], ["Ti", 0.179, 0.2032, 0.836], ["O", 0.3197, 0.9285, 0.051], ["O", 0.8933, 0.5189, 0.8975], ["O", 0.1929, 0.1836, 0.6753], ["Ti", 0.3482, 0.7097, 0.7601], ["Ti", 0.5011, 0.1606, 0.2097], ["O", 0.1447, 0.7236, 0.2447], ["Ti", 0.2619, 0.2892, 0.133], ["O", 0.5916, 0.297, 0.197], ["O", 0.1466, 0.1587, 0.4304], ["Ti", 0.257, 0.9494, 0.8952], ["O", 0.5329, 0.1038, 0.3662], ["O", 0.9774, 0.3506, 0.4177], ["O", 0.0167, 0.2666, 0.8534], ["O", 0.7914, 0.3604, 0.5457], ["Ti", 0.0755, 0.5842, 0.5935], ["Ti", 0.0671, 0.7109, 0.8769], ["O", 0.5673, 0.78, 0.249], ["O", 0.3345, 0.0986, 0.8651], ["O", 0.3622, 0.8926, 0.7604], ["O", 0.9188, 0.5446, 0.5773], ["O", 0.1276, 0.5138, 0.4379], ["O", 0.5459, 0.9495, 0.5893], ["Ti", 0.2152, 0.8564, 0.1815], ["O", 0.7962, 0.3974, 0.2934], ["Ti", 0.7477, 0.1178, 0.8841], ["Ti", 0.6325, 0.4184, 0.3019], ["O", 0.8773, 0.1693, 0.334], ["O", 0.2497, 0.617, 0.6694], ["O", 0.4032, 0.6041, 0.4178], ["O", 0.5939, 0.5699, 0.9414], ["O", 0.5513, 0.3661, 0.437], ["Ti", 0.677, 0.707, 0.9767], ["O", 0.9666, 0.1753, 0.6123], ["Ti", 0.29, 0.0449, 0.3605], ["Ti", 0.0543, 0.617, 0.3176], ["O", 0.6833, 0.5599, 0.402], ["Ti", 0.8606, 0.2168, 0.4941], ["O", 0.8843, 0.0782, 0.9875], ["Ti", 0.4611, 0.211, 0.8784], ["O", 0.5236, 0.3627, 0.8594], ["O", 0.6894, 0.4777, 0.72], ["O", 0.892, 0.6456, 0.35], ["Ti", 0.9311, 0.8884, 0.0357], ["O", 0.5983, 0.1359, 0.9373], ["O", 0.8498, 0.8501, 0.6109], ["Ti", 0.8133, 0.8527, 0.7656], ["O", 0.536, 0.5301, 0.2054], ["O", 0.3678, 0.5712, 0.8661], ["O", 0.1528, 0.9766, 0.2902], ["O", 0.0954, 0.8989, 0.0719], ["O", 0.9155, 0.9144, 0.2185], ["O", 0.0127, 0.1575, 0.1797], ["O", 0.2093, 0.7818, 0.8715], ["Ti", 0.9929, 0.2079, 0.0108], ["O", 0.3201, 0.0258, 0.5254], ["O", 0.7328, 0.9954, 0.7838], ["Ti", 0.2313, 0.4867, 0.7997], ["O", 0.2891, 0.3327, 0.8461], ["O", 0.3607, 0.922, 0.2824], ["O", 0.066, 0.7275, 0.4789], ["Y", 0.6249, 0.2991, 0.6419], ["O", 0.1164, 0.9336, 0.6497], ["O", 0.9174, 0.3434, 0.0762], ["Ti", 0.4187, 0.4533, 0.4932], ["O", 0.2971, 0.4411, 0.1215]]}, "run_times": ["r²SCAN and HSE06 on the channel's crystal in our DFT code (4 atoms): 11 s on 16 vCPUs (Intel Xeon).", "melt and quench of the insulator on the channel with PET-MAD, 10 runs (286 atoms): 1,001 to 1,907 s each on 16 vCPUs (AMD EPYC).", "r²SCAN relaxation of the stack in our DFT code, 10 runs (376 atoms): 337 to 769 s each on 16 vCPUs (AMD EPYC, Intel Xeon).", "melt, quench and vibrations of the glass with PET-MAD, on its energy's gradient, 6 runs (106 atoms): 2,043 to 2,252 s each on 4 vCPUs (Intel Xeon).", "r²SCAN relaxation of the glass in our DFT code, 6 runs (106 atoms): 168 to 491 s each on 16 vCPUs (AMD EPYC, Intel Xeon).", "levels of the glass in our DFT code, once with HSE06 and twice with dielectric-dependent PBE0, 6 runs (106 atoms): 276 to 435 s each on 16 vCPUs (AMD EPYC)."]}